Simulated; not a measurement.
{"formula": "CuSbS2", "space_group": "Pnma", "property": "the electronic and static permittivities, Born charges and optical vibrations at Γ", "method": {"name": "the dielectric response, starting from the crystal as relaxed in r²SCAN+D3", "program": "our DFT code", "run_in": "r²SCAN+D3", "as_run": ["Our DFT code calculated the response to a field and the vibrations at Γ by perturbation theory in r²SCAN+D3, for the relaxed crystal. The k-mesh may be coarse for the vibrations. It wasn't refined further, since a small error in their forces would change the static permittivity by under 4%."], "by_quantity": ["birefringence: r²SCAN+D3, of the electrons alone, at long wavelengths; in size", "refractive index: r²SCAN+D3, of the electrons alone, at long wavelengths"], "in_general": "Perturbation theory gives the electronic permittivity and, except in most magnets, the Born charges. Where it can't take the ground state's functional, another stands in. Harmonic vibrations give the ions' part. Against measurements, r²SCAN's electronic permittivity was typically 5% off (HSE06's 2%), at worst 31% high or 66% low, and the top frequency 3%. Across 120 crystals, r²SCAN's static permittivity was typically 4% off below 20, and 21% above. Our DFT code gives the electrons' response and force constants. A repeat uses VASP. Our own scripts take slopes where runs give only forces or Berry phases, impose symmetry and sum rules, find the modes, and apply Gonze and Lee's formulas.", "caveats": ["In our tests r²SCAN's ε∞ was 7% above measurement in GaAs, but 29% in Cu₂O, whose band edge has d states."]}, "caution": "Some of these results are doubtful; see the notes after them.", "values": {"electronic_permittivity": 12.33, "static_permittivity": 23.1, "refractive_index": 3.511, "birefringence": 0.181, "lowest_optical_vibration_at_Γ_in_cm⁻¹": 33, "highest_vibration_at_Γ_without_the_longitudinal_shift_in_cm⁻¹": 350, "highest_vibration_at_Γ_with_the_longitudinal_shift_in_cm⁻¹": 351}, "structure": {"cell": {"a": 6.034, "b": 3.766, "c": 14.373}, "sites": [["Cu", "4c", 0.2459, 0.25, 0.1735], ["Sb", "4c", 0.274, 0.25, 0.9366], ["S", "4c", 0.122, 0.25, 0.3225], ["S", "4c", 0.378, 0.25, 0.5984]], "relaxed_in": "r²SCAN+D3", "starting_structure": "a measured one from the Crystallography Open Database"}, "notes_on_the_results": {"notes": ["Our DFT code calculated the response to a field and the vibrations at Γ by perturbation theory in r²SCAN+D3, for the relaxed crystal. The k-mesh may be coarse for the vibrations. It wasn't refined further, since a small error in their forces would change the static permittivity by under 4%.", "Electronic permittivity ε∞, with the ions held: 11.75 along a, 13.03 along b and 12.20 along c, with a mean of 12.33. Well below the gap and above the vibrations, the mean gives a refractive index of 3.511, and the birefringence is 0.181. Light that passes straight through the layers has indices of 3.428 and 3.610, which differ by 0.181. In r²SCAN+D3, whose gaps are usually too narrow, the least direct gap is only 1.08 eV, so the index and the figures that follow from it may be too large. In our tests r²SCAN's ε∞ was 7% above measurement in GaAs, but 29% in Cu₂O, whose band edge has d states.", "Born charges in e, as means over directions: Cu +0.61 (principal values +0.43, +0.65 and +0.75), Sb +3.60 (principal values +1.91, +3.88 and +5.01), S1 −1.89 (principal values −3.56, −1.47 and −0.63), S2 −2.32 (principal values −2.82, −2.20 and −1.95).", "Static permittivity, with the ions free and the cell held: 14.6 along a, 37.8 along b and 16.9 along c, with a mean of 23.1. For a field straight across the layers it is 16.9. Of the 10.8 that the ions add to the mean, 5.12 comes from the vibration at 62 cm⁻¹ (kinetic energy 47% Cu, 41% Sb and 12% S), 3.13 from that at 206 cm⁻¹ (74% S and 16% Cu) and 1.36 from that at 175 cm⁻¹ (77% S and 22% Sb). The polar vibrations' mean frequency, weighted by what each adds and taken over inverse squares, is 86 cm⁻¹.", "Optical vibrations at Γ, without the longitudinal shift, run from 33 to 350 cm⁻¹, and number 45. The lowest one's kinetic energy is 79% Sb and 15% S, and the highest one's 88% S and 11% Sb. With the field that a long polar wave brings, the highest frequency in any direction is 351 cm⁻¹."], "on_the_method": {"caveats": ["In r²SCAN+D3, whose gaps are usually too narrow, the least direct gap is only 1.08 eV, so the index and the figures that follow from it may be too large."]}}, "run_times": {"this_calculation": ["Our DFT code, r²SCAN+D3 DFPT Γ-point phonons, permittivity and Born charges with their ground state (16 atoms, 80 k-points, 448-point k-mesh for the field's response in a reduced basis): 19 min on 16 vCPUs (Intel Xeon)."]}}